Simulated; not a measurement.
{"formula": "C13H9ClOS", "space_group": "P2_1", "property": "band gap under pressure", "method": {"name": "r²SCAN+rVV10, from cells of slightly less and more volume with the shape and atoms relaxed, at 0 K", "program": "dft", "known_error": "In our tests of r²SCAN on nine mostly stiff crystals without moments, the gap's dE/d ln V was on average 1.0 eV from the measured one and its dE/dP 7 meV per GPa, though a soft crystal's error per GPa can be many times that."}, "notes": ["Its molecules, chains or layers are only weakly bound to one another, so the modulus, and any slope per GPa, is rough.", "The remaining notes are on the crystal's structure and ground state.", "In a crystal of molecules, the gap in r²SCAN+rVV10 was typically 35 to 45% narrower than by G₀W₀ in our tests."], "caution": "Some of these results are doubtful; see the notes after them.", "values": {"gap_slope_with_pressure_meV_per_GPa": -150, "gap_slope_with_log_volume_eV": 1.7, "least_direct_gap_slope_with_log_volume_eV": 0.76, "hydrostatic_bulk_modulus_GPa": 11.3}, "structure": {"cell": {"a": 5.825, "b": 4.819, "c": 19.216, "beta": 94.89}, "sites": [["C", "2a", 0.0163, 0.0308, 0.423], ["C", "2a", 0.007, 0.4521, 0.8751], ["C", "2a", 0.0423, 0.2182, 0.6763], ["C", "2a", 0.1157, 0.3354, 0.6151], ["C", "2a", 0.1704, 0.8033, 0.3017], ["C", "2a", 0.136, 0.8641, 0.7692], ["C", "2a", 0.1925, 0.0254, 0.716], ["C", "2a", 0.2249, 0.1114, 0.3993], ["C", "2a", 0.2309, 0.4913, 0.8589], ["C", "2a", 0.3032, 1, 0.3389], ["C", "2a", 0.2815, 0.1338, 0.9401], ["C", "2a", 0.3096, 0.692, 0.8082], ["C", "2a", 0.3862, 0.3061, 0.8965], ["H", "2a", 0.0396, 0.3564, 0.2162], ["H", "2a", 0.0426, 0.6208, 0.53], ["H", "2a", 0.1481, 0.059, 0.1452], ["H", "2a", 0.2311, 0.7203, 0.2542], ["H", "2a", 0.2793, 0.2715, 0.5972], ["H", "2a", 0.369, 1.0141, 0.7016], ["H", "2a", 0.3571, -0.0287, 0.9733], ["H", "2a", 0.4632, 0.0709, 0.3204], ["H", "2a", 0.4329, 0.7976, 0.1114], ["O", "2a", 0.4827, 0.2095, 0.2002], ["S", "2a", -0.0101, 0.1933, 0.9349], ["Cl", "2a", 0.3898, 0.3614, 0.4455]], "relaxed_in": "r²SCAN+rVV10", "starting_structure": "a measured one from the Crystallography Open Database"}, "ground_state": {"method": "r²SCAN+rVV10", "program": "dft", "energy_above_hull_meV_per_atom": 230, "band_gap_eV": 2.23, "magnetic_order": "none"}, "notes_on_the_results": {"notes": ["With 2% less and more volume (steps of 0.02 in ln V), and the shape and atoms relaxed, the pressure changes by +0.25 and −0.21 GPa, which is a bulk modulus of 11.3 GPa. Each 1% of volume changes a by 0.31%, b by 0.21% and c by 0.50%, and the angles too.", "The r²SCAN+rVV10 gap changes by −34 meV when squeezed and by +34 meV when stretched, so dE/d ln V is 1.70 eV and dE/dP is −149.6 meV per GPa.", "The least direct gap changes by −16 meV when squeezed and by +15 meV when stretched, so its dE/d ln V is 0.76 eV and its dE/dP is −67.1 meV per GPa.", "A slope of under 1 eV in the volume is within the method's error, so even its sign is unsure.", "The remaining notes are on the crystal's structure and ground state.", "Its volume ends 7% smaller than in the measured structure from which it began. The calculation leaves out thermal and zero-point expansion."]}, "run_times": {"this_property": ["r²SCAN+rVV10 relaxation in a fixed cell, 9 runs (50 atoms, 84 k-points): from 32 s (4 steps) to 3.1 min (8 steps) on 16 vCPUs, summing to 13 min.", "r²SCAN+rVV10 single point with band energies, 3 runs (50 atoms, 18 k-points, bands at 39 k-points): 24 to 34 s each on 16 vCPUs (Intel Xeon), summing to 89 s.", "Together these used 3.8 vCPU-hours."]}}